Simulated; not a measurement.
{"formula": "Sr2TaN3", "space_group": "C2/c", "property": "lattice thermal conductivity", "of": {"temperature_K": 300}, "method": {"name": "the phonons' Boltzmann equation with three-phonon, four-phonon and isotope scattering, and wave-like tunnelling between branches, on forces from r²SCAN", "program": "The DFT code, phono3py 4.13 and FourPhonon 1.3, with our own scripts for the force constants", "known_error": "In our test of r²SCAN near 300 K on 44 crystals that are bonded in three dimensions, it lay typically 13% above single crystals' measured values and 50% above polycrystals', and one in ten was off by a factor of 2."}, "notes": ["The conductivity is a mean over directions, for the perfect lattice as it is at 0 K, whether or not that survives to this temperature.", "The force constants were fitted to the forces in 70 randomly displaced supercells, with Born charges found by perturbation theory with r²SCAN.", "The strongest bonds set the cubic forces' share, which says little of a loosely held atom.", "The carriers' medians are weighted by the heat that each mode carries, and that of the free path needn't be the product of the other two. These medians follow whichever modes still carry the heat, so more scattering can raise them.", "Branches are counted from the lowest at each wavevector.", "The phonons' mesh has 270 wavevectors, and a listed mode's share of the heat is that of all its equivalent wavevectors together. The modes nearest Γ also stand for the longer waves that the mesh misses, so their shares, and those of the lowest frequencies, depend on the mesh.", "Tunnelling between branches is in the conductivity, and is left out of the shares of the heat and of the medians.", "The grains' walls are taken to scatter every phonon. The values by axis within one grain have the bulk crystal's tunnelling.", "An element's sites are numbered in the order in which the structure lists them.", "Wavevectors q are in the reciprocal axes of the conventional cell.", "The values leave out spin–orbit coupling.", "The remaining notes are on the crystal's structure and ground state.", "The gap in r²SCAN is typically 20 to 30% too narrow, by our tests."], "values": {"conductivity_W_per_m_K": 2.2, "conductivity_by_axis_W_per_m_K": {"a": 2.6, "b": 2.1, "c": 2.0}, "isotopically_pure_conductivity_W_per_m_K": 2.2, "conductivity_in_100_nm_grains_W_per_m_K": 1.8, "conductivity_by_axis_within_one_100_nm_grain_W_per_m_K": {"a": 2.0, "b": 1.7, "c": 1.6}, "frequency_below_which_heat_is_carried_in_100_nm_grains_cm-1": {"50%": 58, "90%": 218}, "percent_of_heat_by_the_lowest_three_branches_in_100_nm_grains": 48, "lattice_thermal_diffusivity_mm2_per_s": 1.2, "isochoric_heat_capacity_MJ_per_m3_K": 1.9, "heat_carriers": {"median_free_path_nm": 18, "median_speed_km_per_s": 2.2, "median_lifetime_ps": 7.3, "percent_of_heat_capacity_that_carries_half_the_heat": 0.93}, "frequency_below_which_heat_is_carried_cm-1": {"50%": 47, "90%": 168}, "percent_of_heat_by_frequency_cm-1": {"0 to 50": 53, "50 to 100": 29, "100 to 150": 8, "150 to 200": 3, "200 to 250": 2, "250 to 300": 2, "over 300": 5}, "percent_of_heat_by_branch": {"1": 18, "2": 26, "3": 14, "4": 7, "5": 6, "6": 2, "7 to 72": 26}, "modes_that_carry_the_most_heat": [{"branch": 3, "at": "q = (0, 1/5, 0)", "equivalent_wavevectors": 2, "frequency_cm-1": 29, "speed_km_per_s": 4.8, "lifetime_ps": 29, "percent_of_heat": 3.8}, {"branch": 3, "at": "q = (1/9, 0, 0)", "equivalent_wavevectors": 2, "frequency_cm-1": 28, "speed_km_per_s": 4.3, "lifetime_ps": 33, "percent_of_heat": 3.7}, {"branch": 2, "at": "q = (1/9, 0, 0)", "equivalent_wavevectors": 2, "frequency_cm-1": 16, "speed_km_per_s": 2.8, "lifetime_ps": 79, "percent_of_heat": 3.6}, {"branch": 1, "at": "q = (1/9, 1/5, 0)", "equivalent_wavevectors": 4, "frequency_cm-1": 22, "speed_km_per_s": 2.7, "lifetime_ps": 34, "percent_of_heat": 2.7}, {"branch": 2, "at": "q = (1/9, 1/5, 0)", "equivalent_wavevectors": 4, "frequency_cm-1": 24, "speed_km_per_s": 2.7, "lifetime_ps": 32, "percent_of_heat": 2.5}, {"branch": 1, "at": "q = (0, 0, 1/3)", "equivalent_wavevectors": 2, "frequency_cm-1": 22, "speed_km_per_s": 2.5, "lifetime_ps": 33, "percent_of_heat": 1.9}, {"branch": 2, "at": "q = (0, 0, 1/3)", "equivalent_wavevectors": 2, "frequency_cm-1": 22, "speed_km_per_s": 2.6, "lifetime_ps": 30, "percent_of_heat": 1.9}, {"branch": 2, "at": "q = (0, 1/5, 0)", "equivalent_wavevectors": 2, "frequency_cm-1": 15, "speed_km_per_s": 2.6, "lifetime_ps": 48, "percent_of_heat": 1.8}], "heat_capacity_weighted_anharmonic_linewidth_percent_of_frequency": 2.7, "cubic_forces_at_classical_thermal_displacements_percent_of_harmonic": 15, "four_phonon_percent_of_heat_carrying_phonons_scattering": 9, "tunnelling_percent_of_conductivity": 16}, "structure": {"cell": {"a": 6.014, "b": 11.276, "c": 12.593, "beta": 92.23}, "sites": [["Sr", "8f", 0.2309, 0.116, 0.4234], ["Sr", "8f", 0.2445, 0.2013, 0.8594], ["Ta", "8f", 0.2347, 0.4982, 0.3364], ["N", "4e", 0, 0.5822, 0.25], ["N", "4e", 0, 0.9999, 0.25], ["N", "8f", 0.1714, 0.3373, 0.3745], ["N", "8f", 0.2117, 0.0934, 0.0411]], "relaxed_in": "r²SCAN", "starting_structure": "a measured one from the Crystallography Open Database"}, "ground_state": {"method": "r²SCAN", "program": "dft", "energy_above_hull_meV_per_atom": 0, "magnetic_order": "none"}, "notes_on_the_results": {"notes": ["The conductivity would be 8% higher without four-phonon scattering, and unchanged in the relaxation-time approximation.", "Our own correction for the longest sound waves, which phono3py's mesh samples poorly, gives 11% of the conductivity.", "Tunnelling isn't calculated again for the mean values without four-phonon scattering, with one isotope of each element and in grains, but is held at 0.36 W/(m K).", "By the fitted force constants, the lowest optical mode at Γ is 43 cm⁻¹, moving the atoms mostly along a, with 54% of its kinetic energy on Ta, 34% on Sr (25% on Sr1) and 13% on N; and the lowest mode of the waves that double the cell, at q = (0, 0, 1/2), is 31 cm⁻¹, moving the atoms mostly along a, with 49% of its kinetic energy on Ta, 41% on Sr (24% on Sr1 and 17% on Sr2) and 10% on N. Under 40 cm⁻¹ the fit can be off by tens of cm⁻¹, and can hide a weak instability.", "A separate calculation of its harmonic spectrum, by frozen waves, found no imaginary mode at its own wavevectors.", "The remaining notes are on the crystal's structure and ground state.", "An estimate puts this formula's other structure higher. It rests on a stored DFT result in the DFT code's r²SCAN+rVV10, shifted by a fit to the scale of the DFT code's r²SCAN. Only the shift depends on a structure that a learned potential relaxed."]}, "run_times": {"this_property": ["Drawing of randomly displaced supercells: 2 s on 4 vCPUs (Intel Xeon).", "r²SCAN single point, 66 runs: from 10 s (96 atoms, 2 k-points) to 50 s (120 atoms, 6 k-points) on 16 vCPUs, summing to 19 min.", "r²SCAN single point, 8 runs (72 atoms, 2 k-points): 20 to 24 s each on 4 vCPUs (AMD EPYC), summing to 2.9 min.", "r²SCAN DFPT permittivity and Born charges with their ground state (24 atoms, 40 k-points, further k-points of its own for the field's response): 41 s on 16 vCPUs (AMD EPYC).", "phono3py and FourPhonon, phonon Boltzmann transport with three-phonon scattering and randomly sampled four-phonon processes, after a fit of force constants to given forces (24 atoms, 270 three-phonon q-points): 9.0 min on 16 vCPUs (AMD EPYC).", "Together these used 7.8 vCPU-hours."]}}